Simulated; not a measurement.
{"formula": "Sr4Zn3F14", "space_group": "P-62m", "property": "infrared spectrum", "method": {"name": "r²SCAN, from the harmonic vibrations at Γ and the Born charges", "program": "dft", "known_error": "In our tests of r²SCAN on 200 measured infrared and Raman lines of 41 crystals, half of the frequencies were within 1.6% and nine in ten within 7%, soft ones worst, but no intensity was compared with a measurement."}, "notes": ["By symmetry, the optical modes are 6A1′ + 7E″, seen in Raman spectra alone; 7A2″, seen in infrared spectra alone; 13E′, seen in both Raman and infrared spectra; and 3A1″ + 4A2′, seen in neither.", "Only a few kinds of bond are examined in naming a mode's motion, so it may also stretch others.", "The lines are at their harmonic, transverse frequencies, and a negative one is imaginary. Stability away from Γ wasn't calculated. Intensities are areas, averaged over directions and for a mole of the formula as it's written. A relative one has the largest as 100, and is null where symmetry forbids the line. Brackets give the direction of the field that is absorbed. Only the main shares of the kinetic energy are given.", "The remaining notes are on the crystal's structure and ground state.", "The gap of a halide in r²SCAN is typically 25 to 35% too narrow, by our tests."], "caution": "Some of these results are doubtful; see the notes after them.", "structure": {"cell": {"a": 6.763, "c": 7.115}, "sites": [["Sr", "2c", "1/3", "2/3", 0], ["Sr", "2e", 0, 0, 0.2382], ["Zn", "3g", 0.4582, 0, 0.5], ["F", "2d", "1/3", "2/3", 0.5], ["F", "3f", 0.7333, 0, 0], ["F", "3g", 0.7586, 0, 0.5], ["F", "6i", 0.3903, 0, 0.2325]], "relaxed_in": "r²SCAN", "starting_structure": "a measured one from the Crystallography Open Database"}, "values": {"infrared_active_lines": 20, "strongest_line_cm-1": 257, "its_intensity_km_per_mol": 650, "total_intensity_km_per_mol": 4502, "highest_polar_longitudinal_frequency_cm-1": 499, "lines": [{"frequency_cm-1": -21, "symmetry": "A1″", "relative_intensity": null, "raman_active": false, "kinetic_energy": "F 86%"}, {"frequency_cm-1": 83, "symmetry": "A2″ (∥ c)", "relative_intensity": 28, "raman_active": false, "kinetic_energy": "F 67%, Sr 30%"}, {"frequency_cm-1": 94, "symmetry": "A1″", "relative_intensity": null, "raman_active": false, "kinetic_energy": "Sr 86%"}, {"frequency_cm-1": 98, "symmetry": "E′ (⊥ c)", "relative_intensity": 21, "raman_active": true, "kinetic_energy": "Zn 42%, Sr 32%, F 26%"}, {"frequency_cm-1": 102, "symmetry": "E″", "relative_intensity": null, "raman_active": true, "kinetic_energy": "Sr 71%, F 24%"}, {"frequency_cm-1": 105, "symmetry": "E′ (⊥ c)", "relative_intensity": 69, "raman_active": true, "kinetic_energy": "Zn 47%, F 38%"}, {"frequency_cm-1": 106, "symmetry": "A1′", "relative_intensity": null, "raman_active": true, "kinetic_energy": "Zn 93%"}, {"frequency_cm-1": 109, "symmetry": "A2″ (∥ c)", "relative_intensity": 3, "raman_active": false, "kinetic_energy": "Sr 76%, F 19%"}, {"frequency_cm-1": 127, "symmetry": "A2′", "relative_intensity": null, "raman_active": false, "kinetic_energy": "F 98%"}, {"frequency_cm-1": 141, "symmetry": "E′ (⊥ c)", "relative_intensity": 33, "raman_active": true, "kinetic_energy": "Sr 67%, F 26%"}, {"frequency_cm-1": 142, "symmetry": "E″", "relative_intensity": null, "raman_active": true, "kinetic_energy": "Zn 68%, F 30%"}, {"frequency_cm-1": 158, "symmetry": "E′ (⊥ c)", "relative_intensity": 20, "raman_active": true, "kinetic_energy": "Sr 84%"}, {"frequency_cm-1": 171, "symmetry": "E″", "relative_intensity": null, "raman_active": true, "kinetic_energy": "F 76%, Sr 23%"}, {"frequency_cm-1": 180, "symmetry": "E′ (⊥ c)", "relative_intensity": 48, "raman_active": true, "kinetic_energy": "F 55%, Sr 30%"}, {"frequency_cm-1": 182, "symmetry": "A2″ (∥ c)", "relative_intensity": 8, "raman_active": false, "kinetic_energy": "F 59%, Zn 21%, Sr 20%"}, {"frequency_cm-1": 187, "symmetry": "A2′", "relative_intensity": null, "raman_active": false, "kinetic_energy": "F 89%"}, {"frequency_cm-1": 191, "symmetry": "E″", "relative_intensity": null, "raman_active": true, "kinetic_energy": "F 100%"}, {"frequency_cm-1": 193, "symmetry": "A1′", "relative_intensity": null, "raman_active": true, "kinetic_energy": "F 97%"}, {"frequency_cm-1": 197, "symmetry": "E′ (⊥ c)", "relative_intensity": 92, "raman_active": true, "kinetic_energy": "F 82%"}, {"frequency_cm-1": 214, "symmetry": "A1′", "relative_intensity": null, "raman_active": true, "kinetic_energy": "Sr 92%"}, {"frequency_cm-1": 221, "symmetry": "A2″ (∥ c)", "relative_intensity": 9, "raman_active": false, "kinetic_energy": "F 79%, Zn 16%"}, {"frequency_cm-1": 234, "symmetry": "E′ (⊥ c)", "relative_intensity": 13, "raman_active": true, "kinetic_energy": "F 69%, Zn 24%"}, {"frequency_cm-1": 237, "symmetry": "E″", "relative_intensity": null, "raman_active": true, "kinetic_energy": "F 99%"}, {"frequency_cm-1": 241, "symmetry": "A1″", "relative_intensity": null, "raman_active": false, "kinetic_energy": "F 100%"}, {"frequency_cm-1": 250, "symmetry": "E′ (⊥ c)", "relative_intensity": 0, "raman_active": true, "kinetic_energy": "F 97%"}, {"frequency_cm-1": 257, "symmetry": "A2″ (∥ c)", "relative_intensity": 100, "raman_active": false, "kinetic_energy": "F 75%, Sr 22%"}, {"frequency_cm-1": 279, "symmetry": "A2′", "relative_intensity": null, "raman_active": false, "kinetic_energy": "F 73%, Zn 27%"}, {"frequency_cm-1": 282, "symmetry": "E″", "relative_intensity": null, "raman_active": true, "kinetic_energy": "F 96%"}, {"frequency_cm-1": 288, "symmetry": "E′ (⊥ c)", "relative_intensity": 36, "raman_active": true, "kinetic_energy": "F 89%"}, {"frequency_cm-1": 316, "symmetry": "A2″ (∥ c)", "relative_intensity": 0, "raman_active": false, "kinetic_energy": "F 94%"}, {"frequency_cm-1": 319, "symmetry": "E′ (⊥ c)", "relative_intensity": 45, "raman_active": true, "kinetic_energy": "F 96%", "motion": "stretches Zn–F"}, {"frequency_cm-1": 326, "symmetry": "A1′", "relative_intensity": null, "raman_active": true, "kinetic_energy": "F 95%"}, {"frequency_cm-1": 327, "symmetry": "A2′", "relative_intensity": null, "raman_active": false, "kinetic_energy": "Zn 60%, F 40%"}, {"frequency_cm-1": 354, "symmetry": "E′ (⊥ c)", "relative_intensity": 44, "raman_active": true, "kinetic_energy": "F 93%", "motion": "stretches Zn–F"}, {"frequency_cm-1": 402, "symmetry": "A1′", "relative_intensity": null, "raman_active": true, "kinetic_energy": "F 97%", "motion": "stretches Zn–F"}, {"frequency_cm-1": 407, "symmetry": "E″", "relative_intensity": null, "raman_active": true, "kinetic_energy": "F 74%, Zn 26%", "motion": "stretches Zn–F"}, {"frequency_cm-1": 418, "symmetry": "A2″ (∥ c)", "relative_intensity": 77, "raman_active": false, "kinetic_energy": "F 74%, Zn 26%", "motion": "stretches Zn–F"}, {"frequency_cm-1": 437, "symmetry": "A1′", "relative_intensity": null, "raman_active": true, "kinetic_energy": "F 97%", "motion": "stretches Zn–F"}, {"frequency_cm-1": 471, "symmetry": "E′ (⊥ c)", "relative_intensity": 43, "raman_active": true, "kinetic_energy": "F 87%", "motion": "stretches Zn–F"}, {"frequency_cm-1": 491, "symmetry": "E′ (⊥ c)", "relative_intensity": 1, "raman_active": true, "kinetic_energy": "F 99%", "motion": "stretches Zn–F"}]}, "ground_state": {"method": "r²SCAN", "program": "dft", "energy_above_hull_meV_per_atom": 6, "magnetic_order": "none"}, "notes_on_the_results": {"notes": ["The second strongest line, at 197 cm⁻¹, is 92% as strong as the strongest, so a small error could make them change places.", "The Born charges, as means over directions and each element's atoms, are 2.45 for Sr, 2.21 for Zn and −1.17 for F. A line's dipole needn't follow from the mean Born charges, since their principal values run from −1.48 to −0.72 for F.", "The lowest vibration at Γ, at 21i cm⁻¹, is too near zero to tell whether the crystal would distort.", "The remaining notes are on the crystal's structure and ground state.", "The crystal's relaxation began in space group Cm with 21 atoms in the primitive cell, and ended within 0.03 Å of the higher symmetry of space group P-62m."]}, "run_times": {"this_property": ["r²SCAN DFPT Γ-point phonons, permittivity and Born charges with their ground state (21 atoms, 36 k-points, further k-points of its own for the field's response): 69 s on 16 vCPUs (AMD EPYC)."]}}